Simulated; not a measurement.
{"formula": "HfTiAu4", "space_group": "P4/mmm", "property": "electric field gradients and quadrupole couplings", "method": {"name": "r²SCAN", "program": "dft", "known_error": "These runs use the DFT code's usual PAW data, as the ground state did."}, "notes": ["The gradients are for atoms at rest. Vzz is the tensor's principal value of largest size. A coupling is the size of eQVzz/h, for the isotope's tabulated quadrupole moment Q (Stone, IAEA, INDC(NDS)-0833, 2021). A site's number counts its element's sites in the structure's order.", "Spin–orbit coupling is left out, which can move the gradients at and beside Hf and Au. In our tests it moved some heavy elements' by next to nothing, and Bi's in Bi₂Se₃ by over half.", "The gradients are those of the magnetic state, whose order, uneven filling of the orbitals or slight distortion can give a site a gradient or an asymmetry that the structure's symmetry forbids. Where it makes a site's atoms differ, the largest is given. An NQR line leaves out the hyperfine field of that order, which would split it.", "The remaining notes are on the crystal's structure and ground state.", "r²SCAN can give a metal moments that are too large, or that the real one lacks, and can choose the wrong order."], "caution": "Some of these results are doubtful; see the notes after them.", "values": {"sites": {"Hf": {"Vzz_1e21_V_per_m2": -4.92, "asymmetry": 0.0, "isotope": "177Hf", "quadrupole_coupling_size_MHz": 401, "highest_NQR_line_MHz": 85.9}, "Ti": {"Vzz_1e21_V_per_m2": 1.2, "asymmetry": 0.0, "isotope": "49Ti", "quadrupole_coupling_size_MHz": 7.15, "highest_NQR_line_MHz": 1.53}, "Au1": {"Vzz_1e21_V_per_m2": -11.7, "asymmetry": 0.0, "Vzz_axis": "along c (along its bonds to Au and Hf)", "isotope": "197Au", "quadrupole_coupling_size_MHz": 155, "highest_NQR_line_MHz": 77.3}, "Au2": {"Vzz_1e21_V_per_m2": -5.33, "asymmetry": 0.0, "Vzz_axis": "along c (along its bonds to Au and Ti)", "isotope": "197Au", "quadrupole_coupling_size_MHz": 70.4, "highest_NQR_line_MHz": 35.2}}}, "structure": {"cell": {"a": 3.506, "c": 8.623}, "sites": [["Hf", "1a", 0, 0, 0], ["Ti", "1d", 0.5, 0.5, 0.5], ["Au", "2g", 0, 0, 0.3377], ["Au", "2h", 0.5, 0.5, 0.1698]], "relaxed_in": "r²SCAN", "starting_structure": "a calculated one from the Alexandria database"}, "ground_state": {"method": "r²SCAN", "program": "dft", "energy_above_hull_meV_per_atom": 4, "magnetic_order": "ferromagnetic", "kind_of_order_is_decided_in_this_method": false}, "notes_on_the_results": {"notes": ["By Löwdin's projections in the DFT code, Au1's d orbitals hold 9.61 electrons, and dxy + dx²−y² − (dxz + dyz)/2 − dz² is +0.06, with z along the axis of Vzz; Au2's d orbitals hold 9.55 electrons, and dxy + dx²−y² − (dxz + dyz)/2 − dz² is +0.03, with z along the axis of Vzz. These counts move charge from anions to cations, so they compare only between sites with like neighbours, and to about 0.03 electron. A positive imbalance makes Vzz more positive, but uneven p orbitals, which aren't counted, often outweigh it.", "The gradient at Au1 and Au2 is less sure than the known error says. Those of linear gold(I) were 11 to 38% too small, and those of square-planar gold(III) up to 1.9 mm/s off, most of all where the measured one is near zero.", "At Hf and Ti, a coarser mesh of k-points may change the gradient by up to a quarter, or by 0.04 × 10²¹ V/m² where it is small.", "The remaining notes are on the crystal's structure and ground state.", "The magnetic order is undecided, since the lowest states are too close to rank with confidence."]}, "run_times": {"this_property": ["r²SCAN single point with electric field gradients (6 atoms, 3,888 k-points, spin-polarised): 8.4 min on 4 vCPUs (Intel Xeon).", "r²SCAN single point with electric field gradients on a coarser k-mesh as a check (6 atoms, 1,620 k-points, spin-polarised): 1.7 min on 4 vCPUs (Intel Xeon).", "r²SCAN single point (6 atoms, 784 k-points, spin-polarised): 87 s on 4 vCPUs (AMD EPYC).", "Together these used 46 vCPU-minutes."]}}